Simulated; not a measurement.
{"film": "amorphous Ga–Zn oxide (Ga:Zn = 5:1)", "defect": "an oxygen vacancy", "method": "Plane-wave PAW DFT in VASP 6.6.1, with the potentials In_d, Ga_d_GW, Zn, O and H, at 450 eV, in a periodic amorphous cell of about 72 metal atoms, made self-consistent at the one k-point (¼, ¼, ¼). Each run begins with a rough one in PBEsol, which in a charged cell gives a BRMIX warning, as it starts from neutral atoms. Every run is a single point at a structure that r²SCAN relaxed in our DFT code, in a cell that a learned potential had quenched. A defect's structure is a minimum from a search about one site. It needn't be the lowest there, nor its charge the stable one. The cell has one defect for about 100 O, and a uniform background cancels any charge. Its O are matched to the perfect film's by the least movement, which also names any vacant site, and a distance from the defect is from the nearest of that site and its H. The O K edge is the absorption of X-rays by one O's 1s electron, in the dipole approximation, as the mean of three polarisations. The cell is made self-consistent, without spin, with a whole 1s electron or half of one taken from that O and from the cell, in the meta-GGA r²SCAN or LAK. With that density held, the empty levels are found at four special k-points. A line's energy is its level, plus the cost in total energy of the whole hole in the same functional, plus one constant for each method, which puts crystalline ZnO's highest peak at 537.6 eV, the median of seven published spectra, which span 1.1 eV. Lines are Gaussians, 1 eV wide at half height, and there are no vibrations or excitations of a second electron. Everything is for 528 to 548 eV. The edge is where the cross-section first reaches 0.25 Mb, the mean energy is weighted by it, and a peak is a maximum that stands out by 3% of the highest. An initial-state shift is the depth of r²SCAN's 1s level with no hole, less the mean in the perfect cell. For that, the levels of the half of the atoms that lie furthest from the defect are aligned with the perfect cell's. The O is the hydroxyl's, or at a vacancy the one within 4 Å whose level the vacancy changes most, up or down. It's compared with the O at the same site of the perfect film. A film's spectrum would be the mean over all its O. In, Ga and Zn count as bonded to O within 2.65, 2.35 and 2.5 Å, and to H within 2.45, 2.2 and 2.25, and H to O within 1.3.", "film's_making": "The film is modelled by 8 cubic, periodic and stoichiometric cells of 174 atoms, with no surface and no hydrogen of their own. A learned potential cooled each from a melt, at 10 K/ps from 1,900 to 700 K, at no pressure. r²SCAN relaxed the cells to zero pressure, though a cube keeps a shear stress of about 1 GPa, and aged them: it put a vacancy (neutral, and +2) or a proton at each O, or a hydride beside each metal atom, relaxed, undid that and relaxed again, and kept any form that was over 0.04 eV lower with no O–O or metal–metal bond. A wider search can still find lower ones. A sputtered or ALD film isn't made so, and its structure may differ.", "known_errors": "At three sites in r²SCAN with a whole hole, a 3×3×3 mesh in place of the four k-points changed the cross-section by 1% on average, and moved the edge and peaks by at most 0.1 eV, though a faint peak can come or go. No larger cell was tried, and no second code has repeated a spectrum.", "lab_check": "Six measured peaks of crystalline β-Ga₂O₃, In₂O₃ and Mg(OH)₂ were compared with our nearest ones. On the scale that we had fixed beforehand, from the highest peaks of ZnO and MgO, r²SCAN's with a whole hole were 1.0 eV off on average, or 30% of the peaks' spacing, which misses our bar of 15%. That matched different peaks of MgO, so after seeing the spectra we set the scale here on ZnO alone. On it the miss is 0.5 eV (15%) with a whole hole in either functional, which is no fresh test. Half a hole does as well on the oxides, but gives no separate first peak in the hydroxide. The heights weren't checked, and we found no measured spectrum of a film like these or of a defect.", "series": "O K edges: oxygen vacancies in amorphous Ga–Zn oxide (Ga:Zn = 5:1)", "cell": {"name": "cell 7, site 93", "atoms_with_no_defect": "Ga60 Zn12 O102", "side_Å": 12.86, "film's_density_g/cm³": 5.2}, "charge": "0", "metals_about_the_vacant_site_in_the_perfect_film": "Ga3", "atoms_within_4_Å_of_the_defect_or_described_below,_by_their_numbers_in_this_cell,_xyz_in_Å": "the vacant site: 0.00 0.00 0.00; Ga 8: -0.44 -0.77 -1.22; Ga 11: 1.42 -0.39 0.39; O 129: -1.75 0.47 0.02; Ga 46: -0.75 1.52 1.03; O 143: 1.10 1.19 1.29; O 100: -0.35 0.34 -2.81; O 119: 1.47 -1.78 1.67; O 113: 0.54 -2.53 -1.28; O 123: -2.15 -1.39 -1.55; Ga 44: 1.37 1.00 -2.66; O 141: 1.88 2.22 -1.38; O 82: -0.24 3.19 0.50; Zn 69: 0.45 -3.18 0.56; O 91: 3.27 -0.26 -0.09; O 128: -0.95 1.37 2.87; Ga 21: 1.65 2.88 0.47; Ga 59: -3.38 -0.16 -0.64; O 84: 2.47 -0.50 -2.88; Ga 55: -1.70 -0.17 3.56; O 120: -2.68 -1.30 2.65", "O": "atom 113", "is": "the most changed O within 4 Å", "neighbours_(and_how_many_O_each_metal_has)": "Ga at 1.82 Å (4 O), Zn at 1.95 Å (4 O), Ga at 2.01 Å (4 O)", "from_the_defect_Å": 2.88, "in_the_perfect_film": "Ga at 1.85 Å (4 O), Ga at 1.87 Å (4 O), Zn at 2.00 Å (4 O)", "moved_from_there_Å": 0.13, "initial-state_shift_in_r²SCAN_eV": -0.52, "of_which_the_change_from_the_perfect_film_eV": -0.96, "absorption_in_the_perfect_film": {"cross-section_in_Mb_at_every_0.5_eV_from_528_eV": {"r²SCAN, whole hole": "0.00 0.00 0.00 0.00 0.00 0.00 0.00 0.01 0.04 0.12 0.35 0.75 1.06 1.13 1.11 1.26 1.35 1.08 0.82 0.67 0.59 0.62 0.68 0.67 0.59 0.52 0.47 0.41 0.38 0.39 0.38 0.34 0.31 0.29 0.28 0.28 0.29 0.29 0.31 0.33 0.35", "r²SCAN, half a hole": "0.00 0.00 0.00 0.00 0.00 0.00 0.00 0.01 0.05 0.16 0.33 0.53 0.72 0.79 0.91 1.31 1.54 1.42 1.15 0.93 0.83 0.82 0.84 0.87 0.82 0.73 0.65 0.58 0.54 0.52 0.47 0.42 0.38 0.36 0.35 0.33 0.31 0.33 0.35 0.37 0.39", "LAK, whole hole": "0.00 0.00 0.00 0.00 0.00 0.00 0.00 0.01 0.05 0.15 0.40 0.78 1.04 1.11 1.13 1.28 1.30 1.02 0.77 0.62 0.56 0.60 0.63 0.61 0.56 0.50 0.46 0.41 0.38 0.38 0.37 0.33 0.30 0.28 0.27 0.28 0.28 0.28 0.31 0.32 0.35"}, "peaks_in_eV_(and_Mb)": {"r²SCAN, whole hole": "535.8 (1.36), 539.1 (0.68)", "r²SCAN, half a hole": "536.0 (1.54), 539.5 (0.87)", "LAK, whole hole": "535.8 (1.34), 539.0 (0.63)"}, "edge_eV": {"r²SCAN, whole hole": 532.83, "r²SCAN, half a hole": 532.8, "LAK, whole hole": 532.75}, "mean_energy_eV": {"r²SCAN, whole hole": 538.46, "r²SCAN, half a hole": 538.91, "LAK, whole hole": 538.4}}, "absorption_with_the_defect": {"cross-section_in_Mb_at_every_0.5_eV_from_528_eV": {"r²SCAN, whole hole": "0.00 0.00 0.00 0.00 0.00 0.01 0.05 0.16 0.32 0.48 0.60 0.65 0.69 0.95 1.26 1.24 1.10 0.89 0.70 0.65 0.63 0.63 0.66 0.63 0.55 0.48 0.43 0.40 0.37 0.35 0.33 0.33 0.34 0.33 0.32 0.28 0.27 0.28 0.30 0.33 0.37", "r²SCAN, half a hole": "0.00 0.00 0.00 0.00 0.01 0.04 0.10 0.19 0.30 0.42 0.50 0.50 0.58 0.87 1.14 1.32 1.33 1.12 0.96 0.86 0.78 0.86 0.91 0.85 0.76 0.66 0.58 0.52 0.47 0.43 0.42 0.44 0.42 0.40 0.35 0.32 0.31 0.32 0.33 0.36 0.40", "LAK, whole hole": "0.00 0.00 0.00 0.00 0.00 0.01 0.07 0.19 0.35 0.49 0.59 0.63 0.69 1.01 1.30 1.23 1.03 0.81 0.66 0.61 0.58 0.59 0.62 0.59 0.53 0.47 0.42 0.39 0.36 0.33 0.32 0.32 0.33 0.33 0.31 0.27 0.26 0.27 0.29 0.32 0.36"}, "peaks_in_eV_(and_Mb)": {"r²SCAN, whole hole": "535.2 (1.28), 539.0 (0.66)", "r²SCAN, half a hole": "535.7 (1.36), 538.9 (0.91)", "LAK, whole hole": "535.1 (1.31), 539.0 (0.62)"}, "edge_eV": {"r²SCAN, whole hole": 531.78, "r²SCAN, half a hole": 531.78, "LAK, whole hole": 531.69}, "mean_energy_eV": {"r²SCAN, whole hole": 538.26, "r²SCAN, half a hole": 538.59, "LAK, whole hole": 538.19}}, "change_from_the_perfect_film_eV": {"edge": {"r²SCAN, whole hole": -1.04, "r²SCAN, half a hole": -1.02, "LAK, whole hole": -1.06}, "mean energy": {"r²SCAN, whole hole": -0.2, "r²SCAN, half a hole": -0.32, "LAK, whole hole": -0.21}}, "run_times": ["r²SCAN ground state, with core levels and field gradients, in VASP, 2 runs (173 to 174 atoms): 537 to 826 s each on 16 vCPUs (AMD EPYC, Intel Xeon).", "r²SCAN single point with a core hole, and its absorption at that density, in VASP, 2 runs (173 to 174 atoms): 1,375 to 2,085 s each on 16 vCPUs (AMD EPYC, Intel Xeon).", "r²SCAN single point with half a core hole, and its absorption at that density, in VASP, 2 runs (173 to 174 atoms): 1,385 to 1,393 s each on 16 vCPUs (AMD EPYC, Intel Xeon).", "LAK single point with a core hole, and its absorption at that density, in VASP, 2 runs (173 to 174 atoms): 1,669 to 2,363 s each on 16 vCPUs (AMD EPYC, Intel Xeon).", "LAK ground state, with core levels and field gradients, in VASP, 2 runs (173 to 174 atoms): 458 to 661 s each on 16 vCPUs (Intel Xeon)."]}